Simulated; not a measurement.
{"formula": "BiBO3", "space_group": "P2_1/c", "property": "spin–orbit splittings at the band edges", "method": {"name": "r²SCAN with spin–orbit coupling", "program": "dft", "known_error": "In our tests on 11 semiconductors with no atom heavier than tellurium, r²SCAN's split-off energies were typically 5% under the measured ones (in Carrier and Wei, arXiv:cond-mat/0403409), while its gaps are usually too narrow, and its spin splittings have had only one test against measurement (Sakano et al., arXiv:1205.3005)."}, "notes": ["The bands, and so the gap, were made self-consistent with spin–orbit coupling, with no atom moved.", "The crystal has an inversion, which with time reversal keeps every level twofold, so no band's spins are split.", "Coordinates of k are in the reciprocal axes of the conventional cell.", "The remaining notes are on the crystal's structure and ground state.", "With spin–orbit coupling a gap in r²SCAN is usually too narrow, so it needn't be nearer the real one than the gap without."], "structure": {"cell": {"a": 6.616, "b": 5.052, "c": 8.32, "beta": 109.25}, "sites": [["Bi", "4e", 0.2414, 0.2395, 0.1237], ["B", "4e", 0.2895, 0.7472, 0.8878], ["O", "4e", 0.1651, 0.6229, 0.4663], ["O", "4e", 0.2614, 0.0223, 0.363], ["O", "4e", 0.4296, 0.615, 0.3282]], "relaxed_in": "r²SCAN", "starting_structure": "a measured one from the Crystallography Open Database"}, "values": {"r²SCAN_gap_without_the_coupling_eV": 3.69, "r²SCAN_gap_with_the_coupling_eV": 3.23, "valence_top_at": "zone-boundary point k = (0.5, 0, 0)", "conduction_bottom_at": "near k = (0.46, 0.48, −0.12)", "valence_spin_splitting_meV": 0, "valence_spin_splitting_coefficient_α_eV_Å": 0, "conduction_spin_splitting_meV": 0, "conduction_spin_splitting_coefficient_α_eV_Å": 0}, "ground_state": {"method": "r²SCAN", "program": "dft", "energy_above_hull_meV_per_atom": 0, "magnetic_order": "none"}, "notes_on_the_results": {"notes": ["Without the coupling, neither edge is a threefold level that lies clear of the other bands, so no split-off energy is given.", "The remaining notes are on the crystal's structure and ground state.", "Without spin–orbit coupling, a wide gap in r²SCAN of an oxide of Bi is typically within about 10% of the measured edge of absorption."]}, "run_times": {"this_property": ["r²SCAN+SOC single point with band energies (20 atoms, 36 k-points, with a search for the band edges): 4.1 min on 16 vCPUs (AMD EPYC)."]}}